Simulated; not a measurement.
{"formula": "LaEu2Pt3Pb3", "space_group": "Amm2", "property": "electric field gradients and quadrupole couplings", "method": {"name": "r²SCAN", "program": "dft", "known_error": "These runs use the DFT code's usual PAW data, as the ground state did."}, "notes": ["The gradients are for atoms at rest. Vzz is the tensor's principal value of largest size. A coupling is the size of eQVzz/h, for the isotope's tabulated quadrupole moment Q (Stone, IAEA, INDC(NDS)-0833, 2021). A site's number counts its element's sites in the structure's order.", "Spin–orbit coupling is left out, which can move the gradients at and beside Eu, Pt and Pb. In our tests it moved some heavy elements' by next to nothing, and Bi's in Bi₂Se₃ by over half.", "We haven't compared a gradient at Eu with measurement, so the known error doesn't cover it.", "The gradients are those of the magnetic state, whose order, uneven filling of the orbitals or slight distortion can give a site a gradient or an asymmetry that the structure's symmetry forbids. Where it makes a site's atoms differ, the largest is given. An NQR line leaves out the hyperfine field of that order, which would split it.", "The remaining notes are on the crystal's structure and ground state.", "r²SCAN puts Eu's filled 4f levels too high, which narrows the gap of a compound of divalent Eu or closes it, and its volume can be 5% too small.", "r²SCAN can choose the wrong magnetic order in a metal."], "structure": {"cell": {"a": 4.155, "b": 13.52, "c": 7.864}, "sites": [["La", "2a", 0, 0, 0], ["Eu", "4d", 0, 0.2045, 0.3827], ["Pt", "2a", 0, 0, 0.5952], ["Pt", "4e", 0.5, 0.1615, 0.082], ["Pb", "2b", 0.5, 0, 0.3376], ["Pb", "4e", 0.5, 0.1316, 0.7119]], "relaxed_in": "r²SCAN", "starting_structure": "a calculated one from the Open Quantum Materials Database"}, "values": {"sites": {"La": {"Vzz_1e21_V_per_m2": -5.24, "asymmetry": 0.13, "isotope": "139La", "quadrupole_coupling_size_MHz": 26.1, "highest_NQR_line_MHz": 5.59}, "Eu": {"Vzz_1e21_V_per_m2": 3.1, "asymmetry": 0.49, "isotope": "151Eu", "quadrupole_coupling_size_MHz": 67.7, "highest_NQR_line_MHz": 19.5}, "Pt1": {"Vzz_1e21_V_per_m2": 5.4, "asymmetry": 0.41, "Vzz_axis": "along a"}, "Pt2": {"Vzz_1e21_V_per_m2": 36.1, "asymmetry": 0.2, "Vzz_axis": "along a"}, "Pb1": {"Vzz_1e21_V_per_m2": 17.3, "asymmetry": 0.09}, "Pb2": {"Vzz_1e21_V_per_m2": 18.4, "asymmetry": 0.49}}}, "ground_state": {"method": "r²SCAN", "program": "dft", "energy_above_hull_meV_per_atom": 0, "magnetic_order": "antiferromagnetic"}, "notes_on_the_results": {"notes": ["By Löwdin's projections in the DFT code, Pt1's d orbitals hold 9.01 electrons, and dxy + dx²−y² − (dxz + dyz)/2 − dz² is +0.10, with z along the axis of Vzz; Pt2's d orbitals hold 9.08 electrons, and dxy + dx²−y² − (dxz + dyz)/2 − dz² is 0.00, with z along the axis of Vzz. These counts move charge from anions to cations, so they compare only between sites with like neighbours, and to about 0.03 electron. A positive imbalance makes Vzz more positive, but uneven p orbitals, which aren't counted, often outweigh it.", "The gradient at Pt1 and Pt2 is what is left of large parts that cancel.", "At La, Eu, Pb1 and Pb2, a coarser mesh of k-points may change the gradient by up to a quarter, or by 0.04 × 10²¹ V/m² where it is small.", "We haven't compared a gradient at Pt1, Pt2, Pb1 and Pb2 with measurement, so the known error doesn't cover it."]}, "run_times": {"this_property": ["r²SCAN single point with electric field gradients (18 atoms, 416 k-points, spin-polarised): 6.9 min on 16 vCPUs (Intel Xeon).", "r²SCAN single point with electric field gradients on a coarser k-mesh as a check (18 atoms, 210 k-points, spin-polarised): 4.2 min on 16 vCPUs (Intel Xeon).", "r²SCAN single point (18 atoms, 210 k-points, spin-polarised): 1.7 min on 16 vCPUs (Intel Xeon).", "Together these used 3.4 vCPU-hours."]}}